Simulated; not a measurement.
{"property": "binding energies and charge levels of a defect pair", "host": "crystalline InGaZnO₄, with Ga and Zn ordered in rows", "formula": "InGaZnO4", "space_group": "P2/m", "defect": "Al on a site of Ga next to Si on a site of Ga", "symbol": "Al_Ga–Si_Ga", "method": "The defects' values and the gaps are calculated by DFT, and not measured. The main ones are the hybrid HSE06's, with PBE0's and r²SCAN's beside them where those were obtained. The program is the DFT code, a plane-wave PAW code, at 420 eV, with one mean-value k-point in each supercell. In every functional the cell is held at r²SCAN's lattice, and the host's sites and the distances between them are r²SCAN's. At each charge r²SCAN relaxed many starts in the small cell (sites, bonds made or broken, spins and random moves), and the best of those in the main cell. HSE06 then relaxed the best few at the charges that might be stable, with further starts where a carrier might settle on one atom. PBE0, whose gap is wider, relaxed HSE06's lowest states again. Charged cells have Kumagai and Oba's correction (Phys. Rev. B 89, 195205), by our own code, with the static permittivity. Band edges are the perfect crystal's in the same functional, a hybrid's from a coarse mesh plus r²SCAN's change to a fine one, and they aren't shifted to the measured gap. As a check of the size, r²SCAN's lowest structures were relaxed again in the large cell. There is no spin–orbit coupling, dispersion term or vibrational energy. Each run's spin is collinear and fixed. Open shells with no net spin were tried only on dangling bonds in a covalent crystal, or where some moments had turned over by themselves. Holes on separate anions were mostly tried only with parallel spins, so their net spin is undecided.", "known_error": "Against 60 measured levels of pairs, most of them in Si and none a deep one in an oxide, this method's HSE06 missed by 0.09 eV on average and by at most 0.42, so close levels or spins may be in the wrong order, and 14 of the 60 came out metastable or at or beyond a band's edge. Against 18 measured binding energies HSE06 missed by 0.21 eV on average and by at most 0.74, nearly always binding too strongly. Other functionals' values weren't checked against measurements. Levels in wide-gap oxides and nitrides are probably less sure, since they move with the share of exact exchange. The large cell moved about 95% of r²SCAN's levels and bindings by 0.09 eV or less, though it tends to move a layered host's further. Searching 61 defects again, with three times the random moves, found a lower state in HSE06 for 5 of them, by 0.2 to 0.5 eV, and at 7 of 183 stable charges.", "definitions": "The two parts are nearest neighbours of their kinds of site, and an interstitial lies beside its partner or on an atom beside it. A binding energy is the separate parts' energy less the pair's, so it's positive where they attract. At a fixed charge the parts share it in the cheapest way that their counted states allow, which may leave a hole (h⁺) or an electron (e⁻) to the crystal. At a given Fermi level each has its own stable charge, and electrons come and go at that level. A neutral defect is the lowest of its neutral state and its charged ones with their carriers given to the crystal, at the band's edge or self-trapped. Each charge has the lowest sites, shape and spin that were found for it, so a level may join states on unlike sites. Levels are thermodynamic. Stable charges, structures and unlabelled values are HSE06's. A level at or just beyond an edge is of a localised state, and may lie inside the real gap, above all where HSE06's is too narrow. Another functional's values are for the same charges, from its own valence band, and may lie outside its own gap. They're left out where no such state was obtained in it, or its lowest isn't counted. A state isn't counted if a carrier has over 30% of its weight spread on the far half of the atoms, so shallow, hydrogen-like levels are missing, and such a donor or acceptor shows as charged across the gap. Nor is one in which the host breaks down at an extreme charge, by joining its anions with more holes than the parts bring or by further atoms leaving their sites, though most that have a milder charge's shape do count, as do most pairs with v_O at +2. Such states weren't searched in full. A state's energy is its cell's less the perfect cell's, with its electrons exchanged at the valence band's top and no reservoir for its atoms. Its nearest atoms are in Å from its middle. An atom's moment is the spin in its share of the cell, which can be a neighbour's dangling bond's. A small v is a vacancy.", "notes_with_values_in_HSE06_unless_they_name_another_method": [], "band_gap_eV": {"HSE06": 2.98, "PBE0": 3.68, "r2SCAN": 1.78}, "binding_energies": {"at_fixed_charge": [{"reaction": "Al_Ga(0) + Si_Ga(+1) → Al_Ga–Si_Ga(+1)", "binding_eV": {"HSE06": 0.04, "PBE0": 0.04, "r2SCAN": 0.05, "r2SCAN_in_the_large_cell": 0.04}}], "by_fermi_level_in_HSE06": [{"fermi_level": "the valence band's top", "reaction": "Al_Ga(0) + Si_Ga(+1) → Al_Ga–Si_Ga(+1)", "binding_eV": {"HSE06": 0.04}}, {"fermi_level": "mid-gap", "reaction": "Al_Ga(0) + Si_Ga(+1) → Al_Ga–Si_Ga(+1)", "binding_eV": {"HSE06": 0.04}}, {"fermi_level": "the conduction band's bottom", "reaction": "Al_Ga(0) + Si_Ga(+1) → Al_Ga–Si_Ga(+1)", "binding_eV": {"HSE06": 0.04}}], "between_neutral_defects_in_HSE06": {"binding_eV": {"HSE06": 0.04}, "with_their_carriers_in_the_crystal": ["Al_Ga–Si_Ga(+1)", "Si_Ga(+1)"]}, "further_apart_in_r2SCAN": {"charge": 1, "about": "Some pairings beyond nearest neighbours, on the nearest pair's kinds of site, each relaxed once at its spin, with no search. A negative energy means that it's bound more strongly.", "pairings": [{"sites_apart_Å": 4.51, "energy_above_the_nearest_pair_eV": {"r2SCAN": 0.1}}, {"sites_apart_Å": 4.61, "energy_above_the_nearest_pair_eV": {"r2SCAN": 0.08}}]}}, "stable_charges_in_HSE06": [1], "charge_transition_levels": [], "parts_alone": {"Al_Ga": {"stable_charges_in_HSE06": [0], "charge_transition_levels": []}, "Si_Ga": {"stable_charges_in_HSE06": [1], "charge_transition_levels": []}}, "states": [{"method": "HSE06", "charge": 1, "stable_for_fermi_levels_eV": [0.0, 2.98], "net_spin_μB": 0, "structure": "One Al lies on a 5-fold site of Ga, with 4 O at 1.74 to 1.80 Å. One Si lies 0.32 Å from a 5-fold site of Ga, with 4 O at 1.63 to 1.67 Å. Those two atoms are 3.52 Å apart.", "energy_eV": {"HSE06": 6385.175}, "of_which_Kumagai_Oba_correction_eV": 0.062, "nearest_atoms": ["Al -0.80 -0.46 1.50", "Si 0.80 0.46 -1.50", "O -0.57 -0.33 -1.12", "O 2.18 -0.37 -1.08", "O 0.77 2.07 -1.08", "O 0.84 0.48 -3.17", "O 0.69 0.40 1.22", "O -0.87 -0.50 3.30", "O -0.77 -2.21 1.05", "O -2.30 0.43 1.04"], "next_state_found": {"method": "HSE06", "higher_by_eV": {"HSE06": 0.09}, "net_spin_μB": 0, "structure": "One Si lies 0.30 Å from a 5-fold site of Ga, with 4 O at 1.63 to 1.67 Å. One Al lies on a 5-fold site of Ga, with 5 O at 1.79 to 2.03 Å. Those two atoms are 3.23 Å apart."}}], "search": {"charges_tried": [-1, 0, 1], "r2SCAN_relaxations_in_the_small_cell": 149, "r2SCAN_relaxations_in_the_main_cell": 4, "HSE06_relaxations": 2}, "host_crystal": {"lattice": "relaxed in r²SCAN", "primitive_cell_Å": ["6.6339 0.0247 0.0277", "-1.6478 2.8541 0.0000", "1.6985 0.9806 8.6079"], "atoms_Å": ["Ga 1.6543 2.8578 0.0470", "In 1.6927 2.8800 5.5759", "Ga 0.0327 1.9216 2.4968", "O 1.6350 2.8467 2.2002", "O 0.0520 1.9327 0.3436", "O 6.6606 1.9428 4.4664", "O 5.0066 0.9878 6.7130", "Zn 1.6929 0.9774 8.5639", "In 5.0097 2.8923 5.5897", "Zn 3.3403 1.9285 2.5878", "O 5.0529 2.9173 2.3209", "O 3.2680 1.8868 0.2505", "O 3.3670 1.9440 4.5695", "O 1.6662 0.9620 6.5822"], "static_permittivity_in_r2SCAN_xx_yy_zz": [9.2, 9.1, 17.2], "supercells": {"small": {"atoms": 84, "nearest_image_Å": 9.9}, "main": {"atoms": 168, "nearest_image_Å": 13.2, "matrix": [[-2, -3, 1], [0, 3, -1], [-1, -3, -1]], "k_point": [0.147, 0.187, -0.292]}, "large": {"atoms": 336, "nearest_image_Å": 17.3}}}, "run_times": ["search of many r²SCAN relaxations, four at a time, in the small cell, 6 runs (84 atoms): 815 to 1,533 s each on 16 vCPUs (AMD EPYC, Intel Xeon).", "r²SCAN relaxation, in the main cell, 7 runs: 78 to 155 s each on 8 vCPUs (AMD EPYC).", "HSE06 band edges, in the primitive cell (14 atoms): 20 s on 32 vCPUs (AMD EPYC).", "r²SCAN band edges, in the primitive cell, 2 runs (14 atoms): 8 to 75 s each on 32 vCPUs (AMD EPYC).", "HSE06 relaxation, in the main cell, 3 runs: 7 s each on one H100.", "r²SCAN relaxation, in the large cell: 64 s on 32 vCPUs (AMD EPYC).", "r²SCAN relaxation, in the large cell: 7 s on one H100.", "PBE0 relaxation, in the main cell, 2 runs: 7 s each on one H100.", "PBE0 band edges, in the primitive cell (14 atoms): 19 s on 32 vCPUs (AMD EPYC)."]}